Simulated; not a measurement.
{"formula": "BaCuO2", "space_group": "Cmcm", "property": "surface energy and band edges", "of": {"face": "(0 1 0)", "termination": "O, with Ba at 0.18 Å beneath it as cut"}, "method": {"name": "r²SCAN on a slab, with HSE06 for the band edges that are marked so", "program": "dft", "known_error": "Magnets with a gap are untested, and on ten faces of other crystals ionisation energies were on average 0.8 eV too low in r²SCAN and 0.4 eV off in HSE06, and up to 1.7 and 1.1 too low."}, "notes": ["Those differ slightly, which adds to the error of any difference between the runs, and can by itself fail a check.", "The slab was started in the crystal's magnetic order, and no other was tried at the face.", "The moments are sizes, for each element's outermost atoms, however deep those lie. Each is within a sphere whose radius is about 0.4 of its atom's shortest bond, so a change in that bond at the face changes the value by that alone.", "The cut breaks 12.6 Ba–O (2.66 Å) bonds per nm², for the two new faces together.", "The slab's atoms weren't shaken in DFT, so any distortion that orders the orbitals at the face may have been missed. In our tests with a U on six faces whose ions have a choice of orbitals, shaking lowered two surface energies, by 12 and 23%.", "The slab is bare and stoichiometric. A learned potential (PET-OMat) chose its cut and starting positions, from which r²SCAN relaxed it, with its middle held. A reconstruction may have been missed.", "The remaining notes are on the crystal's structure and ground state.", "r²SCAN can choose the wrong magnetic order, or give one to a crystal that really has none."], "caution": "The crystal's structure or ground state is in some doubt; see the notes after the results.", "values": {"surface_energy_J_per_m2": 0.54, "ionisation_energy_eV": 2.62, "electron_affinity_eV": 1.63, "ionisation_energy_hse06_eV": 3.73, "electron_affinity_hse06_eV": 0.68, "gap_at_face_eV": 0.99, "tensile_surface_stress_averaged_over_directions_N_per_m": 1.8, "outer_atoms_move_out_from_slab_middle_A": {"O": -0.03}, "moment_within_spheres_of_topmost_atoms_μB": {"Cu": 0.45}, "their_moment_within_spheres_in_the_crystal_μB": {"Cu": 0.47}}, "structure": {"cell": {"a": 3.963, "b": 16.542, "c": 4.019}, "sites": [["Ba", "4c", 0, 0.1644, 0.25], ["Cu", "4c", 0, 0.4391, 0.25], ["O", "4c", 0, 0.3249, 0.25], ["O", "4c", 0, 0.5525, 0.25]], "relaxed_in": "r²SCAN", "starting_structure": "a calculated one from the Materials Project", "slab": {"atoms": 48, "thickness_A": 24.8, "surface_cell": {"a": 3.96, "b": 8.04, "gamma": 90.0}}}, "ground_state": {"method": "r²SCAN", "program": "dft", "energy_above_hull_meV_per_atom": 0, "magnetic_order": "antiferromagnetic"}, "notes_on_the_results": {"notes": ["The remaining notes are on the crystal's structure and ground state.", "Without a U, the gap in r²SCAN of a compound with moments on an open d shell can be several times too narrow."]}, "run_times": {"this_property": ["The learned potential PET-OMat, first guess at the structure, which DFT may not use (16 atoms): 7 s on 4 vCPUs (Intel Xeon).", "The learned potential PET-OMat, screening and relaxations of candidate slabs, 4 runs: from 39 s (at most 96 atoms, 1 face) to 3.3 min (at most 96 atoms, 13 faces) on 16 vCPUs (AMD EPYC), summing to 5.8 min.", "r²SCAN relaxation in a fixed cell, 2 runs (spin-polarised, cell with vacuum): 4 s (32 atoms, 18 k-points, 4 steps) and 9 s (64 atoms, 6 k-points, 11 steps) on one H100 GPU.", "r²SCAN relaxation in a fixed cell, 6 runs (spin-polarised, cell with vacuum): from 28 s (48 atoms, 18 k-points, 2 steps) to 2.2 min (96 atoms, 6 k-points, 6 steps) on 16 vCPUs (AMD EPYC), summing to 8.7 min.", "r²SCAN single point, 2 runs (spin-polarised, cell with vacuum): 4 s (32 atoms, 32 k-points) and 5 s (64 atoms, 12 k-points) on one H100 GPU.", "r²SCAN single point, 3 runs (16 atoms, spin-polarised): from 40 s (156 k-points) to 91 s (160 k-points) on 4 vCPUs, summing to 3.1 min.", "r²SCAN single point, 9 runs (spin-polarised, cell with vacuum): from 14 s (32 atoms, 10 k-points) to 2.0 min (48 atoms, 32 k-points) on 16 vCPUs (AMD EPYC), summing to 7.9 min.", "r²SCAN single point (96 atoms, 12 k-points, spin-polarised, cell with vacuum): 25 min on 16 vCPUs (AMD EPYC).", "r²SCAN single point with band energies, 5 runs (spin-polarised): from 10 s (16 atoms, 80 k-points, bands at 1 k-point) to 4.7 min (96 atoms, 12 k-points, bands at 17 k-points, cell with vacuum) on 16 vCPUs (AMD EPYC), summing to 12 min.", "r²SCAN single point with band energies (16 atoms, 36 k-points, bands at 1 k-point, spin-polarised): 18 s on 4 vCPUs (Intel Xeon).", "HSE06 single point with band energies (16 atoms, 36 k-points, bands at 4 k-points, spin-polarised): 38 s on 16 vCPUs (AMD EPYC).", "HSE06 single point (64 atoms, 4 k-points, spin-polarised, cell with vacuum): 90 min on 32 vCPUs (AMD EPYC).", "HSE06 single point, 3 runs (32 atoms, 10 k-points, spin-polarised, cell with vacuum): 35 to 48 min each on 16 vCPUs (AMD EPYC), summing to 2.2 h.", "HSE06 single point, with its SCF unconverged (32 atoms, 10 k-points, spin-polarised, cell with vacuum): 3.9 min on 16 vCPUs (AMD EPYC).", "Together these used 100 vCPU-hours and 23 s of an H100.", "These runs were for 4 cuts of its faces together."]}}